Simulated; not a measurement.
{"formula": "Sc6CBi2", "space_group": "Fm-3m", "property": "magnetic ground state among collinear orders", "method": {"name": "r²SCAN", "program": "dft", "known_error": "On metals with no moment on V to Ni or in an f shell in our tests, it told rightly whether a magnet has a net moment or is an antiferromagnet in 4 of 7, gave moments to 7 of 18 that have no magnetic order, and made weak magnets' moments several times too large. Its competing phases and elements may have used any of our builds. Put on one zero, their energies agreed within 0.13 meV per atom in nine of ten, but about one magnetic run in fifty ended in another state."}, "notes": ["The moments are spins alone, and a site's is that within a sphere whose radius is about 0.4 of its atom's shortest bond.", "The values with spin–orbit coupling rest on a further run, with no atom moved and the spins started along c. All the others leave it out.", "r²SCAN can give a metal moments that are too large, or that the real one lacks, and can choose the wrong order."], "caution": "Some of these results are doubtful; see the notes after them.", "structure": {"cell": {"a": 9.143}, "sites": [["Sc", "24e", 0.2488, 0, 0], ["C", "4a", 0, 0, 0], ["Bi", "8c", 0.25, 0.25, 0.25]], "relaxed_in": "r²SCAN", "starting_structure": "a calculated one from the Alexandria database"}, "values": {"magnetic_order": "ferromagnetic", "kind_of_order_is_decided_in_this_method": true, "net_moment_μB_per_formula_unit": 4.38, "magnetisation_T": 0.27, "site_moments_μB": {"Sc": 0.33, "C": -0.11, "Bi": -0.05}, "spin_polarisation_at_fermi_level_percent": -21, "with_spin_orbit": {"sizes_of_spin_moments_μB": {"Sc": 0.34}, "net_spin_moment_μB_per_formula_unit": 4.5}, "without_it_on_the_same_k_points": {"sizes_of_spin_moments_μB": {"Sc": 0.33}, "net_spin_moment_μB_per_formula_unit": 4.47}, "list_of_orders": [{"order": "parallel spins", "energy_meV_per_magnetic_atom": 0}, {"order": "spins opposed in half of the Sc–Sc pairs at 3.22 Å (0.2 μB on Sc)", "energy_meV_per_magnetic_atom": 7.3}, {"order": "spins opposed in 2/3 of the Sc–Sc pairs at 3.22 Å (0.2 μB on Sc)", "energy_meV_per_magnetic_atom": 22}, {"order": "spins opposed in 2/3 of the Sc–Sc pairs at 3.22 Å (0.2 μB on only 5/6 of the Sc)", "energy_meV_per_magnetic_atom": 22}]}, "ground_state": {"method": "r²SCAN", "program": "dft", "energy_above_hull_meV_per_atom": 68}, "notes_on_the_results": {"notes": ["By their coarse meshes of k-points, the list's energies can be several meV off.", "The polarisation is averaged over about 0.1 eV, and is negative since it favours the minority spin.", "This is the lowest state found from ten collinear starts. The list's distances and energies, per Sc, are from rougher runs with fewer k-points, on the structure relaxed from parallel spins. With the two compared states relaxed and with the full k-points, the best other state lies 5.1 meV per Sc higher. The best other state turns over less often than the simplest orders do, as with two layers up and two down, or unevenly, as with one spin in four. None of those simplest orders was found below the state without moments. Against parallel spins, that lies at +19.6 meV per Sc with the full k-points. The list leaves out the state without moments, which lies at +26."]}}